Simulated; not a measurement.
{"formula": "Cs3PdH5", "space_group": "P4/mbm", "property": "infrared spectrum", "method": {"name": "r²SCAN, from the harmonic vibrations at Γ and the Born charges", "program": "dft", "known_error": "In our tests of r²SCAN on 200 measured infrared and Raman lines of 41 crystals, half of the frequencies were within 1.6% and nine in ten within 7%, soft ones worst, but no intensity was compared with a measurement."}, "notes": ["By symmetry, the optical modes are 3A1g + 2B1g + 3B2g + 4Eg, seen in Raman spectra alone; 5A2u + 10Eu, seen in infrared spectra alone; and 3A1u + 2A2g + 4B1u + B2u, seen in neither.", "Only a few kinds of bond are examined in naming a mode's motion, so it may also stretch others.", "The lines are at their harmonic, transverse frequencies. Stability away from Γ wasn't calculated. Intensities are areas, averaged over directions and for a mole of the formula as it's written. A relative one has the largest as 100, and is null where symmetry forbids the line. Brackets give the direction of the field that is absorbed. Only the main shares of the kinetic energy are given.", "The remaining notes are on the crystal's structure and ground state.", "The gap in r²SCAN is typically 20 to 30% too narrow, by our tests."], "caution": "Some of these results are doubtful; see the notes after them.", "values": {"infrared_active_lines": 15, "strongest_line_cm-1": 1489, "its_intensity_km_per_mol": 2767, "total_intensity_km_per_mol": 9386, "highest_polar_longitudinal_frequency_cm-1": 1559, "lines": [{"frequency_cm-1": 29, "symmetry": "Eu (⊥ c)", "relative_intensity": 0, "raman_active": false, "kinetic_energy": "Cs 93%"}, {"frequency_cm-1": 29, "symmetry": "Eg", "relative_intensity": null, "raman_active": true, "kinetic_energy": "Cs 98%"}, {"frequency_cm-1": 32, "symmetry": "Eu (⊥ c)", "relative_intensity": 0, "raman_active": false, "kinetic_energy": "Cs 95%"}, {"frequency_cm-1": 34, "symmetry": "B1u", "relative_intensity": null, "raman_active": false, "kinetic_energy": "Cs 83%, Pd 16%"}, {"frequency_cm-1": 51, "symmetry": "A1u", "relative_intensity": null, "raman_active": false, "kinetic_energy": "Cs 100%"}, {"frequency_cm-1": 54, "symmetry": "Eu (⊥ c)", "relative_intensity": 0, "raman_active": false, "kinetic_energy": "Cs 65%, Pd 34%"}, {"frequency_cm-1": 55, "symmetry": "A1g", "relative_intensity": null, "raman_active": true, "kinetic_energy": "Cs 100%"}, {"frequency_cm-1": 57, "symmetry": "B1g", "relative_intensity": null, "raman_active": true, "kinetic_energy": "Cs 100%"}, {"frequency_cm-1": 57, "symmetry": "A2u (∥ c)", "relative_intensity": 0, "raman_active": false, "kinetic_energy": "Cs 89%"}, {"frequency_cm-1": 63, "symmetry": "Eu (⊥ c)", "relative_intensity": 2, "raman_active": false, "kinetic_energy": "Pd 60%, Cs 38%", "motion": "shifts PdH₄ groups"}, {"frequency_cm-1": 73, "symmetry": "B2g", "relative_intensity": null, "raman_active": true, "kinetic_energy": "Cs 100%"}, {"frequency_cm-1": 77, "symmetry": "A2g", "relative_intensity": null, "raman_active": false, "kinetic_energy": "Cs 100%"}, {"frequency_cm-1": 78, "symmetry": "B1u", "relative_intensity": null, "raman_active": false, "kinetic_energy": "Pd 81%, Cs 17%", "motion": "shifts PdH₄ groups"}, {"frequency_cm-1": 79, "symmetry": "A2u (∥ c)", "relative_intensity": 3, "raman_active": false, "kinetic_energy": "Pd 66%, Cs 32%", "motion": "shifts PdH₄ groups"}, {"frequency_cm-1": 85, "symmetry": "Eu (⊥ c)", "relative_intensity": 2, "raman_active": false, "kinetic_energy": "Pd 68%, Cs 31%", "motion": "shifts PdH₄ groups"}, {"frequency_cm-1": 295, "symmetry": "Eg", "relative_intensity": null, "raman_active": true, "kinetic_energy": "H 98%", "motion": "turns PdH₄ groups"}, {"frequency_cm-1": 301, "symmetry": "Eg", "relative_intensity": null, "raman_active": true, "kinetic_energy": "H 100%", "motion": "turns PdH₄ groups"}, {"frequency_cm-1": 336, "symmetry": "B1g", "relative_intensity": null, "raman_active": true, "kinetic_energy": "H 100%", "motion": "turns PdH₄ groups"}, {"frequency_cm-1": 362, "symmetry": "A2g", "relative_intensity": null, "raman_active": false, "kinetic_energy": "H 100%", "motion": "turns PdH₄ groups"}, {"frequency_cm-1": 407, "symmetry": "A2u (∥ c)", "relative_intensity": 46, "raman_active": false, "kinetic_energy": "H 100%"}, {"frequency_cm-1": 430, "symmetry": "A1u", "relative_intensity": null, "raman_active": false, "kinetic_energy": "H 100%"}, {"frequency_cm-1": 613, "symmetry": "Eu (⊥ c)", "relative_intensity": 78, "raman_active": false, "kinetic_energy": "H 99%"}, {"frequency_cm-1": 709, "symmetry": "Eu (⊥ c)", "relative_intensity": 14, "raman_active": false, "kinetic_energy": "H 99%"}, {"frequency_cm-1": 735, "symmetry": "Eu (⊥ c)", "relative_intensity": 8, "raman_active": false, "kinetic_energy": "H 99%", "motion": "bends PdH₄ groups"}, {"frequency_cm-1": 741, "symmetry": "B2u", "relative_intensity": null, "raman_active": false, "kinetic_energy": "H 100%", "motion": "bends PdH₄ groups"}, {"frequency_cm-1": 742, "symmetry": "A1u", "relative_intensity": null, "raman_active": false, "kinetic_energy": "H 100%", "motion": "bends PdH₄ groups"}, {"frequency_cm-1": 743, "symmetry": "B1u", "relative_intensity": null, "raman_active": false, "kinetic_energy": "H 99%", "motion": "bends PdH₄ groups"}, {"frequency_cm-1": 745, "symmetry": "A2u (∥ c)", "relative_intensity": 0, "raman_active": false, "kinetic_energy": "H 99%", "motion": "bends PdH₄ groups"}, {"frequency_cm-1": 755, "symmetry": "Eu (⊥ c)", "relative_intensity": 0, "raman_active": false, "kinetic_energy": "H 99%", "motion": "bends PdH₄ groups"}, {"frequency_cm-1": 757, "symmetry": "A1g", "relative_intensity": null, "raman_active": true, "kinetic_energy": "H 100%", "motion": "bends PdH₄ groups"}, {"frequency_cm-1": 757, "symmetry": "B2g", "relative_intensity": null, "raman_active": true, "kinetic_energy": "H 100%", "motion": "bends PdH₄ groups"}, {"frequency_cm-1": 1489, "symmetry": "A2u (∥ c)", "relative_intensity": 100, "raman_active": false, "kinetic_energy": "H 98%", "motion": "stretches Pd–H antisymmetrically"}, {"frequency_cm-1": 1496, "symmetry": "B1u", "relative_intensity": null, "raman_active": false, "kinetic_energy": "H 98%", "motion": "stretches Pd–H antisymmetrically"}, {"frequency_cm-1": 1505, "symmetry": "Eu (⊥ c)", "relative_intensity": 84, "raman_active": false, "kinetic_energy": "H 98%", "motion": "stretches Pd–H antisymmetrically"}, {"frequency_cm-1": 1852, "symmetry": "Eg", "relative_intensity": null, "raman_active": true, "kinetic_energy": "H 100%", "motion": "stretches Pd–H antisymmetrically"}, {"frequency_cm-1": 1870, "symmetry": "A1g", "relative_intensity": null, "raman_active": true, "kinetic_energy": "H 100%", "motion": "stretches Pd–H symmetrically"}, {"frequency_cm-1": 1871, "symmetry": "B2g", "relative_intensity": null, "raman_active": true, "kinetic_energy": "H 100%", "motion": "stretches Pd–H symmetrically"}]}, "structure": {"cell": {"a": 8.14, "c": 6.316}, "sites": [["Cs", "2a", 0, 0, 0], ["Cs", "4h", 0.1838, 0.6838, 0.5], ["Pd", "2d", 0, 0.5, 0], ["H", "2b", 0, 0, 0.5], ["H", "8k", 0.3974, 0.8974, 0.1823]], "relaxed_in": "r²SCAN", "starting_structure": "a calculated one from the Materials Project"}, "ground_state": {"method": "r²SCAN", "program": "dft", "energy_above_hull_meV_per_atom": 0, "magnetic_order": "none"}, "notes_on_the_results": {"notes": ["The second strongest line, at 1505 cm⁻¹, is 84% as strong as the strongest, so a small error could make them change places.", "The Born charges, as means over directions and each element's atoms, are 1.19 for Cs, −0.52 for Pd and −0.61 for H. A line's dipole needn't follow from the mean Born charges, since their principal values run from −1.34 to −0.09 for Pd and from −1.18 to 0.02 for H."]}, "run_times": {"this_property": ["r²SCAN DFPT Γ-point phonons, permittivity and Born charges with their ground state (18 atoms, 48 k-points, further k-points of its own for the field's response): 40 s on 16 vCPUs (AMD EPYC)."]}}